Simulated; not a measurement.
{"formula": "Au2TiAl", "space_group": "Fm-3m", "property": "Bader charges", "method": {"name": "r²SCAN, with Bader's analysis of the density", "program": "our DFT code", "known_error": "In our tests on over 100 crystals, our DFT code's and VASP's mean charges of an element differed by 0.01 e in the median, and by about 0.3 e at most, in perchlorates, where our DFT code's match a calculation with all the electrons."}, "notes": ["A Bader charge is not an oxidation state: in a salt it's usually smaller, and in an alloy it also counts how the atoms share the space.", "Our own script averages the atoms' charges, and gives any maximum of the density on a bond between two like atoms of a non-metal or metalloid to those atoms.", "Electrons between the atoms, as in an electride, count as an atom's unless the density has a maximum there.", "The values leave out spin–orbit coupling."], "values": {"mean_charges_e": {"Au": -1.58, "Ti": 1.53, "Al": 1.64}, "mean_basin_volumes_Å3": {"Au": 23.9, "Ti": 10.0, "Al": 8.1}}, "structure": {"cell": {"a": 6.412}, "sites": [["Au", "8c", 0.25, 0.25, 0.25], ["Ti", "4a", 0, 0, 0], ["Al", "4b", 0.5, 0.5, 0.5]], "relaxed_in": "r²SCAN", "starting_structure": "a calculated one from the Materials Project"}, "ground_state": {"method": "r²SCAN", "program": "our DFT code", "energy_above_hull_meV_per_atom": 38, "magnetic_order": "none"}, "run_times": {"this_property": ["Our DFT code, r²SCAN single point with Bader charges (4 atoms, 15×15×15 k-mesh): 9 s on 4 vCPUs (AMD EPYC)."]}}